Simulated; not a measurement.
{"material": "amorphous Al₅₄Ba₂₅Si₁₆Zr₅ oxide", "nominal_atomic_percent": {"Al": 21.77, "Ba": 10.08, "O": 59.68, "Si": 6.45, "Zr": 2.02}, "how_its_cells_were_made": "The learned potential PET-MAD-S 1.6 cooled 6 melts of about 101 atoms (starting temperature 3200 to 4100 K) at 71 to 90 K/ps, with its pressure corrected to DFT's, to 45% of their starting temperature, and then to 300 K in a few ps. VASP, in r²SCAN+rVV10 without spin, then relaxed each glass's atoms and volume at 0 K. Springs kept the hot anions from pairing. So fast a quench leaves more disorder than a real glass has, and the composition may really crystallise or unmix.", "cell": "Number 2 of 6. One cell's values scatter about the glass's.", "atoms_in_the_cell": {"Al": 22, "Ba": 10, "O": 61, "Si": 7, "Zr": 2}, "structure": {"method": "A learned potential's quench, last relaxed in r²SCAN+rVV10 by our DFT code.", "cubic_cell_side_angstrom": 11.324, "positions_angstrom": {"Al": [[3.39, 3.02, 3.91], [1.9, 3.92, 10.18], [7.17, 10.9, 1.64], [2.29, 0.09, 4.71], [10.93, 8.43, 6.54], [3.98, 5.59, 8.72], [7.06, 10.81, 7.83], [6.45, 6.08, 8.29], [10.86, 0.13, 6.04], [5.92, 4.72, 3.01], [4.73, 10.82, 10.25], [8.23, 8.39, 3.13], [4.5, 9.97, 6.58], [1.7, 10.73, 1.77], [4.34, 5.46, 5.64], [8.66, 5.82, 1.99], [10.74, 2.44, 10.61], [10.06, 9.65, 0.85], [10.37, 5.3, 10.72], [9.48, 0.3, 8.83], [7.23, 9.95, 10.52], [11.25, 9.36, 3.73]], "Ba": [[4.79, 8.24, 3.58], [8.18, 5.18, 5.64], [1.09, 7.84, 9.73], [5.14, 2.37, 0.63], [5.92, 0.77, 4.39], [1.37, 5.71, 1.92], [1.55, 0.21, 9.49], [0.78, 3.58, 6.4], [5.41, 2.47, 8.08], [9.31, 2.42, 2.84]], "O": [[3.31, 4.09, 9.18], [7.89, 9.79, 6.68], [0.48, 7.68, 3.75], [3.38, 9.72, 10.59], [8.15, 1.06, 7.76], [3.1, 9.68, 1.87], [4.98, 8.25, 0.82], [7.71, 4.54, 2.84], [3.49, 10.23, 5.18], [5.3, 5.52, 1.58], [3.44, 6.99, 5.67], [0.81, 5.26, 10.56], [8.43, 10.33, 0.56], [10.27, 6.97, 5.84], [7.61, 7.26, 1.81], [6.94, 2.79, 10.22], [7.71, 7.9, 4.78], [4.96, 3.25, 3.14], [5.56, 0.03, 6.93], [5.61, 8.73, 6.02], [5.62, 5.64, 4.48], [10.11, 5.45, 1.11], [8.4, 10.3, 9.2], [2.23, 1.0, 1.28], [10.77, 9.79, 5.38], [3.51, 9.02, 7.66], [2.47, 7.5, 0.49], [0.82, 2.7, 9.56], [7.64, 5.24, 11.21], [7.39, 7.29, 7.41], [7.27, 2.55, 5.74], [0.37, 10.28, 0.77], [5.33, 6.27, 9.66], [3.3, 4.08, 5.32], [1.09, 0.87, 5.71], [5.99, 10.26, 9.18], [9.86, 6.24, 9.37], [9.62, 3.21, 6.79], [5.97, 10.86, 0.27], [7.51, 4.74, 8.6], [9.52, 3.72, 10.32], [4.07, 1.02, 9.81], [9.4, 6.7, 3.4], [9.47, 1.03, 5.36], [1.9, 3.17, 2.89], [1.15, 10.64, 3.46], [7.25, 1.2, 2.2], [10.12, 0.9, 10.3], [7.0, 9.74, 2.94], [5.11, 5.35, 7.29], [10.11, 8.39, 10.97], [1.28, 8.17, 6.72], [3.39, 1.33, 4.22], [2.52, 3.45, 0.44], [7.27, 8.17, 10.39], [0.06, 2.57, 0.98], [2.72, 6.58, 8.14], [10.81, 0.18, 7.76], [9.81, 9.3, 2.65], [11.24, 5.03, 4.3], [10.41, 8.76, 8.13]], "Si": [[10.74, 6.56, 4.34], [3.46, 8.75, 0.59], [2.78, 7.74, 6.96], [7.86, 4.08, 10.08], [1.65, 2.5, 1.43], [7.18, 8.45, 6.19], [8.64, 2.0, 6.42]], "Zr": [[6.21, 6.75, 0.29], [9.06, 8.02, 9.33]]}}, "density": {"method": "The volume that VASP's r²SCAN+rVV10 gave after the learned potential's quench.", "known_error": "It was 4% from the measured density (root mean square) in 45 oxide glasses and dense films.", "g_per_cm3": 3.8}, "thermal_conductivity": {"method": "Calculated by the harmonic theory of Allen and Feldman, in r²SCAN+rVV10 without spin, by our plane-wave PAW DFT code. That relaxed the cell's atoms again at its volume, to 0.003 eV/Å, and found its force constants by perturbation theory, at 500 eV and Γ. They were interpolated to 4×4×4 wavevectors, with the long-ranged forces of the Born charges. A mode's diffusivity sums its couplings to the others by the heat flux, and we gave that sum's delta function a Gaussian's standard deviation of 1.2 meV, which is four spacings of the lower half of the modes. The modes have Bose–Einstein statistics, and the structure is frozen at every temperature. Anharmonicity, the long free paths of sound waves, any electrons' heat and a film's interfaces are left out.", "known_error": "It usually reads low, and it failed its check on films. For about 55 bulk oxide glasses at room temperature, it gave a median 0.8 of the measured value, and 0.65 to 1.1 for eight in ten. About a quarter of those were measured as diffusivities, which we multiplied by our own heat capacities. For 19 oxide and nitride films the median was 0.8 too, but that range was 0.5 to 1.6, and it predicted the changes between one laboratory's films no better than assuming none. In–Zn and In–Ga–Zn oxides read 0.45 to 0.75, and no oxide of Hf or Zr could be checked. Other temperatures are nearly unchecked, and the cold values can be much lower still, as Si₃N₄'s was at 100 K.", "at_300_k_w_per_m_k": 0.711, "along_x_y_and_z_at_300_k_w_per_m_k": [0.76, 0.653, 0.72], "by_temperature_w_per_m_k": {"100 K": 0.353, "150 K": 0.489, "200 K": 0.587, "250 K": 0.658, "300 K": 0.711, "400 K": 0.78, "500 K": 0.822, "600 K": 0.847}}, "dielectric_response": {"method": "Perturbation theory in r²SCAN+rVV10 by our DFT code, on a shifted 2×2×2 mesh, with the ions' part from the harmonic modes at Γ. One soft mode can dominate that part in a cell.", "known_error": "These weren't themselves checked against measurements. In 356 oxide cells both constants were a median 2% above those of a method in VASP, whose static constant erred by about 25% against measured oxides. That one was 1.6 to 1.8 times too high for five of nine films with much La or Zr, and only 0.4 to 0.6 of the four highest measured constants, those of Nb₂O₅, SrTa₂O₆, LaLuO₃ and a bismuth borate.", "electronic_dielectric_constant": 2.84, "static_dielectric_constant": 10.2, "mean_born_charges_e": {"Al": 2.63, "Ba": 2.63, "O": -1.88, "Si": 3.04, "Zr": 4.56}}, "run_times": ["r²SCAN+rVV10 relaxation, perturbation theory with a field and Allen–Feldman sums in our DFT code (102 atoms): 503 s on 16 vCPUs (AMD EPYC)."]}